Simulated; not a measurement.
{"formula": "ZnSe", "space_group": "R3m", "property": "relaxed structure and formation energy", "method": {"name": "r²SCAN", "program": "dft", "known_error": "On compounds other than oxides and halides in our tests, it missed measured formation enthalpies by 0.06 eV per atom and volumes by 1.6% on average. Its competing phases and elements may have used any of our builds. Put on one zero, their energies agreed within 0.13 meV per atom in nine of ten, but about one magnetic run in fifty ended in another state."}, "notes": ["A learned potential took the relaxation's first steps, and DFT finished it. No distortion of lower symmetry was looked for, except any that an order of spins or orbitals brings, so the crystal may be unstable against one.", "The hull is built from a list of measured and predicted phases of these elements, in the same method. Most of those were relaxed by a learned potential and then loosely by DFT, which in a few left the potential's cell as it was.", "A label such as Zn1 counts that element's sites, in the structure's order.", "The formation energy is relative to hcp Zn and trigonal Se.", "The gap in r²SCAN is typically 20 to 30% too narrow, by our tests."], "values": {"formation_energy_eV_per_atom": -0.849, "energy_above_hull_meV_per_atom": 0, "cohesive_energy_eV_per_atom": 2.85, "band_gap_eV": 1.89, "gap_is_direct": true, "least_direct_gap_eV": 1.89, "density_g_per_cm3": 5.27, "volume_Å3_per_atom": 22.75, "magnetic_order": "none", "dimensions_of_bonding": 3, "is_polar": true, "nearest_neighbours_Å": {"Zn–Se": 2.45}, "neighbours": {"Zn1, Zn2, Zn3 and Zn4": "4 Se at 2.45 to 2.46 Å [ZnSe₄ tetrahedron]", "Se1, Se2, Se3 and Se4": "4 Zn at 2.45 to 2.46 Å"}, "lowest_mixture_of_other_formulas": [{"formula": "ZnSe2", "space_group": "Pa-3", "share_of_atoms": 0.75, "formation_energy_eV_per_atom": -0.432, "structure_is_from": "the Materials Project"}, {"formula": "Zn", "share_of_atoms": 0.25}], "energy_above_that_mixture_meV_per_atom": -525}, "measured": ["Measured on ZnSe (F-43m): band gap 2.58 eV (298 K).", "Measured on ZnSe (zincblende, F-43m): band gap 2.7 eV (298 K).", "Measured on ZnSe (F-43m): band gap 2.7 eV (bulk).", "Measured on ZnSe (cubic, F-43m): band gap 2.8 eV.", "Measured on ZnSe (zincblende, F-43m): band gap 2.71 eV (300 K).", "Measured on ZnSe (zincblende, F-43m): band gap 2.67 eV.", "Measured on ZnSe (zincblende, F-43m): cohesive energy 2.7 eV per atom.", "Measured on ZnSe (F-43m): cohesive energy 2.58 eV per atom (heats of formation).", "Measured on ZnSe (zincblende, F-43m): density 5.27 g/cm³.", "Measured on ZnSe (zincblende, F-43m): density 5.262 g/cm³.", "Measured on ZnSe (cubic, F-43m): density 5.26 g/cm³.", "Measured on ZnSe (F-43m): formation enthalpy -163.2 kJ/mol (298 K).", "Measured on ZnSe (stilleite, F-43m): formation enthalpy -163 kJ/mol.", "Measured on ZnSe (F-43m): formation enthalpy -160 kJ/mol (298 K, thermochemical tables).", "Measured on ZnSe (F-43m): volume 22.76 Å³/atom (diffraction)."], "structure": {"cell": {"a": 4.003, "c": 39.346}, "sites": [["Zn", "3a", 0, 0, 0], ["Zn", "3a", 0, 0, 0.1668], ["Zn", "3a", 0, 0, 0.4166], ["Zn", "3a", 0, 0, 0.5835], ["Se", "3a", 0, 0, 0.0624], ["Se", "3a", 0, 0, 0.2293], ["Se", "3a", 0, 0, 0.4791], ["Se", "3a", 0, 0, 0.6459]], "relaxed_in": "r²SCAN", "before_relaxation": {"source": "a calculated one from the Alexandria database", "space_group": "R3m", "cell": {"a": 4.053, "c": 39.816}, "sites": [["Zn", "3a", 0, 0, 0], ["Zn", "3a", 0, 0, 0.1668], ["Zn", "3a", 0, 0, 0.4166], ["Zn", "3a", 0, 0, 0.5835], ["Se", "3a", 0, 0, 0.0624], ["Se", "3a", 0, 0, 0.2293], ["Se", "3a", 0, 0, 0.4792], ["Se", "3a", 0, 0, 0.6458]]}}, "notes_on_the_results": {"notes": ["Through its 4 Se, each Zn shares corners with 12 Zn (Zn–Se–Zn 109 to 110°).", "Another structure of this formula, a measured one (COD 9008857) in space group F-43m, lies 2 meV per atom below the crystal, which counts as a tie, and has nearly the same volume.", "No moments survive from a start with parallel spins.", "The band gap is direct, at Γ."]}, "run_times": {"relaxation_and_ground_state": ["The learned potential PET-MAD, first guess at the structure, which DFT may not use (8 atoms): 12 s on 4 vCPUs (AMD EPYC).", "r²SCAN single point, 2 runs (8 atoms): 10 s (256 k-points) and 11 s (64 k-points, spin-polarised) on 4 vCPUs (AMD EPYC).", "r²SCAN relaxation (8 atoms, 64 k-points, 3 steps): 8 s on 4 vCPUs (AMD EPYC).", "r²SCAN single point with band energies, 2 runs (8 atoms, 64 k-points): 7 s (bands at 3 k-points) and 13 s (bands at 48 k-points) on 4 vCPUs (AMD EPYC).", "Together these used 4.1 vCPU-minutes."]}}